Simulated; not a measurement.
{"formula": "Sc2BC2", "space_group": "I4/mmm", "property": "Bader charges", "method": {"name": "r²SCAN, with Bader's analysis of the density", "program": "our DFT code", "known_error": "In our tests on over 100 crystals, our DFT code's and VASP's mean charges of an element differed by 0.01 e in the median, and by about 0.3 e at most, in perchlorates, where our DFT code's match a calculation with all the electrons."}, "notes": ["A Bader charge is not an oxidation state: in a salt it's usually smaller, and in an alloy it also counts how the atoms share the space.", "Our own script averages the atoms' charges, and gives any maximum of the density on a bond between two like atoms of a non-metal or metalloid to those atoms.", "Electrons between the atoms, as in an electride, count as an atom's unless the density has a maximum there."], "values": {"mean_charges_e": {"Sc": 1.72, "B": 1.47, "C": -2.45}, "mean_basin_volumes_Å3": {"Sc": 9.9, "B": 6.0, "C": 16.7}}, "structure": {"cell": {"a": 3.334, "c": 10.655}, "sites": [["Sc", "4e", 0, 0, 0.3476], ["B", "2a", 0, 0, 0], ["C", "4e", 0, 0, 0.1386]], "relaxed_in": "r²SCAN", "starting_structure": "a calculated one from the Materials Project"}, "ground_state": {"method": "r²SCAN", "program": "our DFT code", "energy_above_hull_meV_per_atom": 0, "magnetic_order": "none"}, "run_times": {"this_property": ["Our DFT code, r²SCAN single point with Bader charges (5 atoms, 1,728 k-points): 8 s on 4 vCPUs (Intel Xeon)."]}}